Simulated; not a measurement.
{"material": "amorphous Dy₀.₆Si₀.₄O₁.₂₄N₀.₃₁ on GaN", "family": "amorphous insulators on GaN and silicon carbide", "design": {"channel": "GaN", "host": "Dy", "guest": "Si", "share": 0.4, "nitrogen": 0.2}, "what": "one periodic stack of amorphous Dy₀.₆Si₀.₄O₁.₂₄N₀.₃₁ and GaN(0001), with two interfaces", "formula": "Dy27Ga120H18N135O63Si18", "method": "Quenched from the melt with the learned potential PET-MAD, and partly relaxed in r²SCAN (our DFT code) with the channel's inner planes held. The barriers use this stack's line-up, HSE06 edges for the channel, and dielectric-dependent PBE0 edges for the vibrating glass. The channel is two mirrored halves, whose backs are capped with hydrogen and face each other across a gap.", "check_against_measurements": {"summary": "Barriers for holes were compared with 18 photoemission values from three groups, mostly of simple oxides on GaN. A change of insulator within one group's values was 0.63 eV off, against 1.03 eV for predicting no change, but among the metal oxides alone it was hardly better than predicting no change. Barriers for electrons failed the same check (1.6 eV off, no better than no change), and oxynitrides, the interface's own dipole and the other properties are unchecked.", "properties": {"barrier for holes": {"bar": "missed, with an error in a change of 0.63 eV, where 0.5 was allowed and predicting no change gives 1.03", "least_change_taken_as_resolved": "0.65 eV"}}, "failed": {"barrier for electrons": "an error in a change of 1.63 eV, against a bar of 0.50 and 1.60 for predicting no change"}}, "known_limit": "Against 12 measured cases on GaN and SiC, ten of this method's conduction edges were within about 0.8 eV, as often high as low. MgO's was about 3 eV too low, and that of an oxide of Al and Ti 1.5 eV too high. So a change in the barrier for electrons between insulators was no better than predicting none. Where our DFT code holds a lanthanide's 4f shell in the core, it uses pslibrary's PAW files with an added f projector. That projector was set by agreement with VASP, so a repeat in VASP isn't wholly independent.", "caveats": ["The learned potential treated Dy as Y. DFT has Dy with its 4f shell in the core, so the edges leave out any 4f levels.", "By our own rule, a cell is partly crystallised if its cations' strongest Bragg peak is over half a perfect crystal's. Glassy ones have 0.15 to 0.4 of it, and some lie between.", "The hybrid's gaps of these glasses can miss those of real films by about 2 eV either way. Silica's is 9.9 eV against a measured 8.9 (Afanas'ev and Stesmans, 2000), and MgO's barriers on GaN are 2.3 eV for holes and 0.1 for electrons, against a measured 1.2 and 2.8 (Supardan and colleagues, 2019)."], "quench_ps": 13.8, "partly_crystallised": false, "strongest_bragg_peak_of_the_cations": 0.151, "barriers_ev": {"electrons": 2.271, "holes": -0.076}, "r2scan_gap_at_one_k_point_ev": 0.99, "largest_force_left_ev_angstrom": 0.105, "structure_from_learned_potential": {"lattice_angstrom": [[9.567, 5.524, 0.0], [-9.567, 5.524, 0.0], [0.0, 0.0, 48.4]], "sites_fractional": [["Ga", 0.0009, 0.4964, 0.5783], ["Ga", 0.174, 0.8388, 0.5787], ["Ga", 0.0071, 0.0003, 0.5848], ["Ga", 0.166, 0.3352, 0.5782], ["Ga", 0.3332, 0.6641, 0.5761], ["Ga", 0.3356, 0.1742, 0.5859], ["Ga", 0.5002, 0.5015, 0.5795], ["Ga", 0.6726, 0.8361, 0.5717], ["Ga", 0.5025, 0.0044, 0.5778], ["Ga", 0.6685, 0.3402, 0.5812], ["Ga", 0.847, 0.671, 0.5786], ["Ga", 0.8317, 0.1681, 0.583], ["N", 0.1672, 0.6667, 0.5651], ["N", 0.3369, 0.0096, 0.5675], ["N", 0.1705, 0.1682, 0.5683], ["N", 0.3359, 0.5004, 0.565], ["N", 0.5033, 0.8344, 0.565], ["N", 0.499, 0.3342, 0.5679], ["N", 0.6738, 0.6676, 0.5672], ["N", 0.8399, 0.0039, 0.5674], ["N", 0.668, 0.1718, 0.5671], ["N", 0.8359, 0.5009, 0.5657], ["N", 0.0073, 0.8392, 0.5662], ["N", 0.9964, 0.3298, 0.5659], ["Ga", 0.1655, 0.6665, 0.5253], ["Ga", 0.3332, 0.0026, 0.5266], ["Ga", 0.168, 0.166, 0.5276], ["Ga", 0.3333, 0.4991, 0.5252], ["Ga", 0.4992, 0.8338, 0.5244], ["Ga", 0.4988, 0.3314, 0.5272], ["Ga", 0.6675, 0.6645, 0.5253], ["Ga", 0.838, 0.004, 0.5262], ["Ga", 0.6681, 0.1684, 0.5266], ["Ga", 0.8332, 0.4993, 0.5258], ["Ga", 0.0012, 0.8353, 0.5262], ["Ga", 0.9992, 0.3327, 0.526], ["N", 0.0, 0.5, 0.5128], ["N", 0.1667, 0.8333, 0.5128], ["N", 0.0, 0.0, 0.5128], ["N", 0.1667, 0.3333, 0.5128], ["N", 0.3333, 0.6667, 0.5128], ["N", 0.3333, 0.1667, 0.5128], ["N", 0.5, 0.5, 0.5128], ["N", 0.6667, 0.8333, 0.5128], ["N", 0.5, 0.0, 0.5128], ["N", 0.6667, 0.3333, 0.5128], ["N", 0.8333, 0.6667, 0.5128], ["N", 0.8333, 0.1667, 0.5128], ["Ga", 0.0, 0.5, 0.4724], ["Ga", 0.1667, 0.8333, 0.4724], ["Ga", 0.0, 0.0, 0.4724], ["Ga", 0.1667, 0.3333, 0.4724], ["Ga", 0.3333, 0.6667, 0.4724], ["Ga", 0.3333, 0.1667, 0.4724], ["Ga", 0.5, 0.5, 0.4724], ["Ga", 0.6667, 0.8333, 0.4724], ["Ga", 0.5, 0.0, 0.4724], ["Ga", 0.6667, 0.3333, 0.4724], ["Ga", 0.8333, 0.6667, 0.4724], ["Ga", 0.8333, 0.1667, 0.4724], ["N", 0.1667, 0.6667, 0.4592], ["N", 0.3333, 1.0, 0.4592], ["N", 0.1667, 0.1667, 0.4592], ["N", 0.3333, 0.5, 0.4592], ["N", 0.5, 0.8333, 0.4592], ["N", 0.5, 0.3333, 0.4592], ["N", 0.6667, 0.6667, 0.4592], ["N", 0.8333, 1.0, 0.4592], ["N", 0.6667, 0.1667, 0.4592], ["N", 0.8333, 0.5, 0.4592], ["N", 0.0, 0.8333, 0.4592], ["N", 1.0, 0.3333, 0.4592], ["Ga", 0.1667, 0.6667, 0.4187], ["Ga", 0.3333, 1.0, 0.4187], ["Ga", 0.1667, 0.1667, 0.4187], ["Ga", 0.3333, 0.5, 0.4187], ["Ga", 0.5, 0.8333, 0.4187], ["Ga", 0.5, 0.3333, 0.4187], ["Ga", 0.6667, 0.6667, 0.4187], ["Ga", 0.8333, 1.0, 0.4187], ["Ga", 0.6667, 0.1667, 0.4187], ["Ga", 0.8333, 0.5, 0.4187], ["Ga", 0.0, 0.8333, 0.4187], ["Ga", 1.0, 0.3333, 0.4187], ["N", 0.0, 0.5, 0.4055], ["N", 0.1667, 0.8333, 0.4055], ["N", 0.0, 0.0, 0.4055], ["N", 0.1667, 0.3333, 0.4055], ["N", 0.3333, 0.6667, 0.4055], ["N", 0.3333, 0.1667, 0.4055], ["N", 0.5, 0.5, 0.4055], ["N", 0.6667, 0.8333, 0.4055], ["N", 0.5, 0.0, 0.4055], ["N", 0.6667, 0.3333, 0.4055], ["N", 0.8333, 0.6667, 0.4055], ["N", 0.8333, 0.1667, 0.4055], ["Ga", 0.0, 0.5, 0.3651], ["Ga", 0.1667, 0.8333, 0.3651], ["Ga", 0.0, 0.0, 0.3651], ["Ga", 0.1667, 0.3333, 0.3651], ["Ga", 0.3333, 0.6667, 0.3651], ["Ga", 0.3333, 0.1667, 0.3651], ["Ga", 0.5, 0.5, 0.3651], ["Ga", 0.6667, 0.8333, 0.3651], ["Ga", 0.5, 0.0, 0.3651], ["Ga", 0.6667, 0.3333, 0.3651], ["Ga", 0.8333, 0.6667, 0.3651], ["Ga", 0.8333, 0.1667, 0.3651], ["N", 0.1667, 0.6667, 0.3518], ["N", 0.3333, 1.0, 0.3518], ["N", 0.1667, 0.1667, 0.3518], ["N", 0.3333, 0.5, 0.3518], ["N", 0.5, 0.8333, 0.3518], ["N", 0.5, 0.3333, 0.3518], ["N", 0.6667, 0.6667, 0.3518], ["N", 0.8333, 1.0, 0.3518], ["N", 0.6667, 0.1667, 0.3518], ["N", 0.8333, 0.5, 0.3518], ["N", 0.0, 0.8333, 0.3518], ["N", 1.0, 0.3333, 0.3518], ["H", 0.3333, 1.0, 0.3308], ["H", 0.1667, 0.1667, 0.3308], ["H", 0.3333, 0.5, 0.3308], ["H", 0.5, 0.8333, 0.3308], ["H", 0.6667, 0.6667, 0.3308], ["H", 0.6667, 0.1667, 0.3308], ["H", 0.8333, 0.5, 0.3308], ["H", 0.0, 0.8333, 0.3308], ["H", 1.0, 0.3333, 0.3308], ["Ga", 0.9947, 0.4957, 0.9977], ["Ga", 0.1674, 0.8293, 0.0012], ["Ga", 0.9928, 0.9983, 0.0042], ["Ga", 0.1625, 0.33, 0.0036], ["Ga", 0.3305, 0.6555, 0.0015], ["Ga", 0.3335, 0.1653, 0.0077], ["Ga", 0.4994, 0.4979, 0.9975], ["Ga", 0.6671, 0.8325, 0.9968], ["Ga", 0.501, 0.998, 0.0004], ["Ga", 0.6649, 0.3254, 0.9998], ["Ga", 0.8238, 0.6584, 0.9966], ["Ga", 0.8275, 0.1652, 0.9998], ["N", 0.1645, 0.6608, 0.0126], ["N", 0.3322, 0.9971, 0.014], ["N", 0.165, 0.1631, 0.0146], ["N", 0.3335, 0.4941, 0.0147], ["N", 0.497, 0.8268, 0.0121], ["N", 0.5002, 0.3332, 0.0131], ["N", 0.6634, 0.6644, 0.0121], ["N", 0.8266, 0.9977, 0.0147], ["N", 0.6625, 0.1613, 0.0146], ["N", 0.8301, 0.4976, 0.0125], ["N", 0.9969, 0.8284, 0.012], ["N", 0.9957, 0.3316, 0.0136], ["Ga", 0.1659, 0.6645, 0.0535], ["Ga", 0.3337, 0.998, 0.0548], ["Ga", 0.1655, 0.1664, 0.0554], ["Ga", 0.3348, 0.5001, 0.0543], ["Ga", 0.5009, 0.8324, 0.053], ["Ga", 0.5028, 0.3364, 0.0541], ["Ga", 0.6668, 0.6672, 0.0525], ["Ga", 0.8305, 0.9995, 0.0542], ["Ga", 0.6667, 0.1663, 0.0541], ["Ga", 0.8336, 0.5005, 0.0528], ["Ga", 0.9984, 0.8309, 0.0533], ["Ga", 0.9981, 0.3334, 0.0537], ["N", 0.0, 0.5, 0.0669], ["N", 0.1667, 0.8333, 0.0669], ["N", 0.0, 0.0, 0.0669], ["N", 0.1667, 0.3333, 0.0669], ["N", 0.3333, 0.6667, 0.0669], ["N", 0.3333, 0.1667, 0.0669], ["N", 0.5, 0.5, 0.0669], ["N", 0.6667, 0.8333, 0.0669], ["N", 0.5, 0.0, 0.0669], ["N", 0.6667, 0.3333, 0.0669], ["N", 0.8333, 0.6667, 0.0669], ["N", 0.8333, 0.1667, 0.0669], ["Ga", 0.0, 0.5, 0.1073], ["Ga", 0.1667, 0.8333, 0.1073], ["Ga", 0.0, 0.0, 0.1073], ["Ga", 0.1667, 0.3333, 0.1073], ["Ga", 0.3333, 0.6667, 0.1073], ["Ga", 0.3333, 0.1667, 0.1073], ["Ga", 0.5, 0.5, 0.1073], ["Ga", 0.6667, 0.8333, 0.1073], ["Ga", 0.5, 0.0, 0.1073], ["Ga", 0.6667, 0.3333, 0.1073], ["Ga", 0.8333, 0.6667, 0.1073], ["Ga", 0.8333, 0.1667, 0.1073], ["N", 0.1667, 0.6667, 0.1205], ["N", 0.3333, 1.0, 0.1205], ["N", 0.1667, 0.1667, 0.1205], ["N", 0.3333, 0.5, 0.1205], ["N", 0.5, 0.8333, 0.1205], ["N", 0.5, 0.3333, 0.1205], ["N", 0.6667, 0.6667, 0.1205], ["N", 0.8333, 1.0, 0.1205], ["N", 0.6667, 0.1667, 0.1205], ["N", 0.8333, 0.5, 0.1205], ["N", 0.0, 0.8333, 0.1205], ["N", 1.0, 0.3333, 0.1205], ["Ga", 0.1667, 0.6667, 0.161], ["Ga", 0.3333, 1.0, 0.161], ["Ga", 0.1667, 0.1667, 0.161], ["Ga", 0.3333, 0.5, 0.161], ["Ga", 0.5, 0.8333, 0.161], ["Ga", 0.5, 0.3333, 0.161], ["Ga", 0.6667, 0.6667, 0.161], ["Ga", 0.8333, 1.0, 0.161], ["Ga", 0.6667, 0.1667, 0.161], ["Ga", 0.8333, 0.5, 0.161], ["Ga", 0.0, 0.8333, 0.161], ["Ga", 1.0, 0.3333, 0.161], ["N", 0.0, 0.5, 0.1742], ["N", 0.1667, 0.8333, 0.1742], ["N", 0.0, 0.0, 0.1742], ["N", 0.1667, 0.3333, 0.1742], ["N", 0.3333, 0.6667, 0.1742], ["N", 0.3333, 0.1667, 0.1742], ["N", 0.5, 0.5, 0.1742], ["N", 0.6667, 0.8333, 0.1742], ["N", 0.5, 0.0, 0.1742], ["N", 0.6667, 0.3333, 0.1742], ["N", 0.8333, 0.6667, 0.1742], ["N", 0.8333, 0.1667, 0.1742], ["Ga", 0.0, 0.5, 0.2146], ["Ga", 0.1667, 0.8333, 0.2146], ["Ga", 0.0, 0.0, 0.2146], ["Ga", 0.1667, 0.3333, 0.2146], ["Ga", 0.3333, 0.6667, 0.2146], ["Ga", 0.3333, 0.1667, 0.2146], ["Ga", 0.5, 0.5, 0.2146], ["Ga", 0.6667, 0.8333, 0.2146], ["Ga", 0.5, 0.0, 0.2146], ["Ga", 0.6667, 0.3333, 0.2146], ["Ga", 0.8333, 0.6667, 0.2146], ["Ga", 0.8333, 0.1667, 0.2146], ["N", 0.1667, 0.6667, 0.2279], ["N", 0.3333, 1.0, 0.2279], ["N", 0.1667, 0.1667, 0.2279], ["N", 0.3333, 0.5, 0.2279], ["N", 0.5, 0.8333, 0.2279], ["N", 0.5, 0.3333, 0.2279], ["N", 0.6667, 0.6667, 0.2279], ["N", 0.8333, 1.0, 0.2279], ["N", 0.6667, 0.1667, 0.2279], ["N", 0.8333, 0.5, 0.2279], ["N", 0.0, 0.8333, 0.2279], ["N", 1.0, 0.3333, 0.2279], ["H", 0.3333, 1.0, 0.2489], ["H", 0.1667, 0.1667, 0.2489], ["H", 0.3333, 0.5, 0.2489], ["H", 0.5, 0.8333, 0.2489], ["H", 0.6667, 0.6667, 0.2489], ["H", 0.6667, 0.1667, 0.2489], ["H", 0.8333, 0.5, 0.2489], ["H", 0.0, 0.8333, 0.2489], ["H", 1.0, 0.3333, 0.2489], ["O", 0.0293, 0.312, 0.7444], ["N", 0.6959, 0.8591, 0.9575], ["O", 0.6706, 0.8096, 0.7588], ["N", 0.1856, 0.8093, 0.618], ["Si", 0.0823, 0.8751, 0.7863], ["O", 0.6385, 0.3435, 0.8604], ["Si", 0.0266, 0.6616, 0.6271], ["Dy", 0.0164, 0.1759, 0.6408], ["O", 0.1534, 0.0032, 0.8069], ["O", 0.3152, 0.6149, 0.9614], ["O", 0.4368, 0.0383, 0.7364], ["O", 0.955, 0.3775, 0.6814], ["O", 0.4401, 0.903, 0.9067], ["O", 0.9241, 0.8346, 0.6882], ["Si", 0.0121, 0.2067, 0.8532], ["O", 0.3935, 0.8634, 0.7956], ["Dy", 0.7937, 0.3226, 0.6474], ["Si", 0.3512, 0.2322, 0.6581], ["N", 0.8164, 0.1609, 0.6213], ["O", 0.6904, 0.7638, 0.6555], ["O", 0.2604, 0.4339, 0.9189], ["O", 0.8909, 0.6766, 0.617], ["O", 0.8107, 0.5932, 0.7348], ["Dy", 0.7865, 0.4614, 0.9358], ["Si", 0.3182, 0.4696, 0.9515], ["O", 0.6386, 0.966, 0.8233], ["O", 0.6965, 0.7185, 0.8321], ["Si", 0.5776, 0.3897, 0.888], ["Dy", 0.4065, 0.9571, 0.6917], ["Si", 0.0852, 0.4664, 0.7606], ["O", 0.7018, 0.262, 0.73], ["O", 0.4993, 0.5251, 0.6171], ["O", 0.0413, 0.6911, 0.6595], ["Dy", 0.3278, 0.4953, 0.6409], ["O", 0.2337, 0.2851, 0.6621], ["O", 0.6579, 0.2979, 0.9631], ["Dy", 0.2661, 0.1209, 0.7281], ["N", 0.9552, 0.0415, 0.8664], ["O", 0.3369, 0.6745, 0.6147], ["Dy", 0.7589, 0.8807, 0.7992], ["Si", 0.5347, 0.0071, 0.8047], ["O", 0.6643, 0.1028, 0.8844], ["N", 0.6364, 0.11, 0.7792], ["O", 0.9784, 0.0651, 0.7281], ["O", 0.3136, 0.4652, 0.8124], ["O", 0.5204, 0.121, 0.8261], ["O", 0.4819, 0.9864, 0.9631], ["O", 0.5716, 0.2916, 0.9131], ["Dy", 0.0077, 0.8482, 0.9471], ["O", 0.4484, 0.7894, 0.7256], ["O", 0.9157, 0.0713, 0.9207], ["N", 0.8489, 0.0343, 0.6733], ["O", 0.3481, 0.186, 0.625], ["Si", 0.0165, 0.0471, 0.8981], ["O", 0.1783, 0.3399, 0.9657], ["Dy", 0.3367, 0.8057, 0.942], ["O", 0.0983, 0.7355, 0.7913], ["Si", 0.0211, 0.163, 0.7552], ["Si", 0.6038, 0.1142, 0.7462], ["N", 0.4302, 0.3973, 0.8816], ["O", 0.6813, 0.3815, 0.6182], ["Si", 0.799, 0.8669, 0.6792], ["Si", 0.8002, 0.2511, 0.8792], ["O", 0.9067, 0.7999, 0.7836], ["O", 0.1775, 0.8333, 0.9627], ["O", 0.9001, 0.0905, 0.7785], ["Dy", 0.6273, 0.4017, 0.7122], ["O", 0.9896, 0.8884, 0.9042], ["Si", 0.8405, 0.0155, 0.9519], ["N", 0.0087, 0.4461, 0.7915], ["O", 0.9984, 0.5093, 0.6176], ["N", 0.4755, 0.4947, 0.9587], ["N", 0.8528, 0.3383, 0.9083], ["N", 0.8272, 0.1551, 0.9611], ["O", 0.3937, 0.6893, 0.8475], ["O", 0.6698, 0.0199, 0.7299], ["O", 0.1644, 0.3654, 0.6153], ["O", 0.4963, 0.3764, 0.6676], ["Dy", 0.2673, 0.788, 0.7495], ["O", 0.7313, 0.3768, 0.8087], ["Dy", 0.8797, 0.8186, 0.736], ["Si", 0.589, 0.2939, 0.8273], ["O", 0.2002, 0.7974, 0.7079], ["Dy", 0.4737, 0.5428, 0.8416], ["Dy", 0.2494, 0.2383, 0.8056], ["O", 0.1786, 0.1673, 0.9062], ["Dy", 0.659, 0.9775, 0.6452], ["N", 0.8182, 0.6598, 0.9571], ["Dy", 0.2486, 0.6209, 0.8105], ["Dy", 0.9825, 0.5869, 0.6988], ["Dy", 0.8517, 0.2395, 0.8056], ["Dy", 0.5423, 0.8788, 0.8698], ["O", 0.4728, 0.3383, 0.821], ["O", 0.6482, 0.7786, 0.8911], ["N", 0.0229, 0.0008, 0.6228], ["Dy", 0.6148, 0.1283, 0.9297], ["O", 0.2497, 0.5832, 0.7646], ["O", 0.6443, 0.1234, 0.673], ["Si", 0.6095, 0.8484, 0.7316], ["N", 0.8958, 0.2657, 0.8523], ["O", 0.4774, 0.9561, 0.615], ["O", 0.9809, 0.0122, 0.9659], ["Si", 0.2675, 0.3299, 0.8936], ["Dy", 0.8855, 0.552, 0.7787], ["Dy", 0.0021, 0.3253, 0.9363], ["O", 0.7074, 0.5522, 0.8975], ["O", 0.3933, 0.8171, 0.6584], ["Dy", 0.6777, 0.5504, 0.643], ["O", 0.4411, 0.3091, 0.7337], ["N", 0.3013, 0.0877, 0.6793], ["Dy", 0.6401, 0.6678, 0.9323], ["O", 0.1551, 0.3241, 0.8708], ["O", 0.9827, 0.4835, 0.9597], ["O", 0.0518, 0.2111, 0.8213], ["O", 0.7748, 0.4867, 0.6758], ["O", 0.1783, 0.2037, 0.7633], ["Dy", 0.1053, 0.9232, 0.6548], ["Si", 0.3409, 0.815, 0.6271], ["Dy", 0.8141, 0.7846, 0.8695], ["O", 0.1273, 0.9138, 0.7532], ["O", 0.0298, 0.5528, 0.7418], ["O", 0.6999, 0.8124, 0.7088], ["Dy", 0.8531, 0.1858, 0.705]]}, "structure_after_r2scan": {"lattice_angstrom": [[9.567, 5.524, 0.0], [-9.567, 5.524, 0.0], [0.0, 0.0, 48.4]], "sites_fractional": [["Ga", 0.001, 0.4969, 0.5785], ["Ga", 0.1735, 0.8386, 0.579], ["Ga", 0.0069, 0.0001, 0.5849], ["Ga", 0.1665, 0.336, 0.5786], ["Ga", 0.3329, 0.6639, 0.5767], ["Ga", 0.3353, 0.1748, 0.5857], ["Ga", 0.4995, 0.5012, 0.5795], ["Ga", 0.672, 0.8359, 0.5722], ["Ga", 0.5014, 0.004, 0.5777], ["Ga", 0.6683, 0.3407, 0.5813], ["Ga", 0.8462, 0.6706, 0.5785], ["Ga", 0.8309, 0.1687, 0.5829], ["N", 0.1675, 0.6669, 0.5653], ["N", 0.3358, 0.0092, 0.5674], ["N", 0.1705, 0.169, 0.5681], ["N", 0.3358, 0.5011, 0.565], ["N", 0.5026, 0.8339, 0.5651], ["N", 0.499, 0.3345, 0.5677], ["N", 0.6737, 0.6674, 0.567], ["N", 0.8394, 0.0039, 0.5673], ["N", 0.6668, 0.1717, 0.567], ["N", 0.8362, 0.501, 0.5656], ["N", 0.0071, 0.8388, 0.5663], ["N", 0.9972, 0.331, 0.566], ["Ga", 0.1656, 0.6665, 0.5256], ["Ga", 0.333, 0.0026, 0.5268], ["Ga", 0.1681, 0.1663, 0.5277], ["Ga", 0.3332, 0.4992, 0.5254], ["Ga", 0.4991, 0.8336, 0.5247], ["Ga", 0.4988, 0.3314, 0.5273], ["Ga", 0.6675, 0.6646, 0.5255], ["Ga", 0.8379, 0.0039, 0.5264], ["Ga", 0.6679, 0.1686, 0.5268], ["Ga", 0.8333, 0.4993, 0.5259], ["Ga", 0.0014, 0.8354, 0.5264], ["Ga", 0.9994, 0.3329, 0.5262], ["N", 0.0, 0.5, 0.5128], ["N", 0.1667, 0.8333, 0.5128], ["N", 0.0, 0.0, 0.5128], ["N", 0.1667, 0.3333, 0.5128], ["N", 0.3333, 0.6667, 0.5128], ["N", 0.3333, 0.1667, 0.5128], ["N", 0.5, 0.5, 0.5128], ["N", 0.6667, 0.8333, 0.5128], ["N", 0.5, 0.0, 0.5128], ["N", 0.6667, 0.3333, 0.5128], ["N", 0.8333, 0.6667, 0.5128], ["N", 0.8333, 0.1667, 0.5128], ["Ga", 0.0, 0.5, 0.4724], ["Ga", 0.1667, 0.8333, 0.4724], ["Ga", 0.0, 0.0, 0.4724], ["Ga", 0.1667, 0.3333, 0.4724], ["Ga", 0.3333, 0.6667, 0.4724], ["Ga", 0.3333, 0.1667, 0.4724], ["Ga", 0.5, 0.5, 0.4724], ["Ga", 0.6667, 0.8333, 0.4724], ["Ga", 0.5, 0.0, 0.4724], ["Ga", 0.6667, 0.3333, 0.4724], ["Ga", 0.8333, 0.6667, 0.4724], ["Ga", 0.8333, 0.1667, 0.4724], ["N", 0.1667, 0.6667, 0.4592], ["N", 0.3333, 1.0, 0.4592], ["N", 0.1667, 0.1667, 0.4592], ["N", 0.3333, 0.5, 0.4592], ["N", 0.5, 0.8333, 0.4592], ["N", 0.5, 0.3333, 0.4592], ["N", 0.6667, 0.6667, 0.4592], ["N", 0.8333, 1.0, 0.4592], ["N", 0.6667, 0.1667, 0.4592], ["N", 0.8333, 0.5, 0.4592], ["N", 0.0, 0.8333, 0.4592], ["N", 1.0, 0.3333, 0.4592], ["Ga", 0.1667, 0.6667, 0.4187], ["Ga", 0.3333, 1.0, 0.4187], ["Ga", 0.1667, 0.1667, 0.4187], ["Ga", 0.3333, 0.5, 0.4187], ["Ga", 0.5, 0.8333, 0.4187], ["Ga", 0.5, 0.3333, 0.4187], ["Ga", 0.6667, 0.6667, 0.4187], ["Ga", 0.8333, 1.0, 0.4187], ["Ga", 0.6667, 0.1667, 0.4187], ["Ga", 0.8333, 0.5, 0.4187], ["Ga", 0.0, 0.8333, 0.4187], ["Ga", 1.0, 0.3333, 0.4187], ["N", 0.0, 0.5, 0.4055], ["N", 0.1667, 0.8333, 0.4055], ["N", 0.0, 0.0, 0.4055], ["N", 0.1667, 0.3333, 0.4055], ["N", 0.3333, 0.6667, 0.4055], ["N", 0.3333, 0.1667, 0.4055], ["N", 0.5, 0.5, 0.4055], ["N", 0.6667, 0.8333, 0.4055], ["N", 0.5, 0.0, 0.4055], ["N", 0.6667, 0.3333, 0.4055], ["N", 0.8333, 0.6667, 0.4055], ["N", 0.8333, 0.1667, 0.4055], ["Ga", 0.0, 0.5, 0.3651], ["Ga", 0.1667, 0.8333, 0.3651], ["Ga", 0.0, 0.0, 0.3651], ["Ga", 0.1667, 0.3333, 0.3651], ["Ga", 0.3333, 0.6667, 0.3651], ["Ga", 0.3333, 0.1667, 0.3651], ["Ga", 0.5, 0.5, 0.3651], ["Ga", 0.6667, 0.8333, 0.3651], ["Ga", 0.5, 0.0, 0.3651], ["Ga", 0.6667, 0.3333, 0.3651], ["Ga", 0.8333, 0.6667, 0.3651], ["Ga", 0.8333, 0.1667, 0.3651], ["N", 0.1667, 0.6667, 0.3518], ["N", 0.3333, 1.0, 0.3518], ["N", 0.1667, 0.1667, 0.3518], ["N", 0.3333, 0.5, 0.3518], ["N", 0.5, 0.8333, 0.3518], ["N", 0.5, 0.3333, 0.3518], ["N", 0.6667, 0.6667, 0.3518], ["N", 0.8333, 1.0, 0.3518], ["N", 0.6667, 0.1667, 0.3518], ["N", 0.8333, 0.5, 0.3518], ["N", 0.0, 0.8333, 0.3518], ["N", 1.0, 0.3333, 0.3518], ["H", 0.3333, 1.0, 0.3308], ["H", 0.1667, 0.1667, 0.3308], ["H", 0.3333, 0.5, 0.3308], ["H", 0.5, 0.8333, 0.3308], ["H", 0.6667, 0.6667, 0.3308], ["H", 0.6667, 0.1667, 0.3308], ["H", 0.8333, 0.5, 0.3308], ["H", 0.0, 0.8333, 0.3308], ["H", 1.0, 0.3333, 0.3308], ["Ga", 0.9948, 0.4969, 0.9975], ["Ga", 0.1673, 0.8305, 0.0007], ["Ga", 0.9928, 0.999, 0.0039], ["Ga", 0.1632, 0.3313, 0.0035], ["Ga", 0.3304, 0.6566, 0.0012], ["Ga", 0.334, 0.1664, 0.0072], ["Ga", 0.4994, 0.4998, 0.9973], ["Ga", 0.6676, 0.8339, 0.9964], ["Ga", 0.5017, 0.9996, 0.0003], ["Ga", 0.6657, 0.3271, 0.9993], ["Ga", 0.8244, 0.66, 0.9959], ["Ga", 0.8278, 0.1661, 0.9995], ["N", 0.1648, 0.6622, 0.0125], ["N", 0.3325, 0.9982, 0.0139], ["N", 0.1652, 0.1639, 0.0145], ["N", 0.3337, 0.4957, 0.0147], ["N", 0.4973, 0.828, 0.012], ["N", 0.5008, 0.3345, 0.0128], ["N", 0.6641, 0.666, 0.0119], ["N", 0.8271, 0.9987, 0.0146], ["N", 0.6632, 0.1631, 0.0145], ["N", 0.8307, 0.4989, 0.0123], ["N", 0.9975, 0.8297, 0.012], ["N", 0.9963, 0.3328, 0.0135], ["Ga", 0.1658, 0.6646, 0.0532], ["Ga", 0.3337, 0.9981, 0.0546], ["Ga", 0.1654, 0.1665, 0.0552], ["Ga", 0.3349, 0.5003, 0.0542], ["Ga", 0.5009, 0.8324, 0.0528], ["Ga", 0.503, 0.3366, 0.0538], ["Ga", 0.667, 0.6675, 0.0522], ["Ga", 0.8304, 0.9996, 0.054], ["Ga", 0.6668, 0.1665, 0.0539], ["Ga", 0.8335, 0.5007, 0.0525], ["Ga", 0.9983, 0.8309, 0.0531], ["Ga", 0.998, 0.3335, 0.0535], ["N", 0.0, 0.5, 0.0669], ["N", 0.1667, 0.8333, 0.0669], ["N", 0.0, 0.0, 0.0669], ["N", 0.1667, 0.3333, 0.0669], ["N", 0.3333, 0.6667, 0.0669], ["N", 0.3333, 0.1667, 0.0669], ["N", 0.5, 0.5, 0.0669], ["N", 0.6667, 0.8333, 0.0669], ["N", 0.5, 0.0, 0.0669], ["N", 0.6667, 0.3333, 0.0669], ["N", 0.8333, 0.6667, 0.0669], ["N", 0.8333, 0.1667, 0.0669], ["Ga", 0.0, 0.5, 0.1073], ["Ga", 0.1667, 0.8333, 0.1073], ["Ga", 0.0, 0.0, 0.1073], ["Ga", 0.1667, 0.3333, 0.1073], ["Ga", 0.3333, 0.6667, 0.1073], ["Ga", 0.3333, 0.1667, 0.1073], ["Ga", 0.5, 0.5, 0.1073], ["Ga", 0.6667, 0.8333, 0.1073], ["Ga", 0.5, 0.0, 0.1073], ["Ga", 0.6667, 0.3333, 0.1073], ["Ga", 0.8333, 0.6667, 0.1073], ["Ga", 0.8333, 0.1667, 0.1073], ["N", 0.1667, 0.6667, 0.1205], ["N", 0.3333, 1.0, 0.1205], ["N", 0.1667, 0.1667, 0.1205], ["N", 0.3333, 0.5, 0.1205], ["N", 0.5, 0.8333, 0.1205], ["N", 0.5, 0.3333, 0.1205], ["N", 0.6667, 0.6667, 0.1205], ["N", 0.8333, 1.0, 0.1205], ["N", 0.6667, 0.1667, 0.1205], ["N", 0.8333, 0.5, 0.1205], ["N", 0.0, 0.8333, 0.1205], ["N", 1.0, 0.3333, 0.1205], ["Ga", 0.1667, 0.6667, 0.161], ["Ga", 0.3333, 1.0, 0.161], ["Ga", 0.1667, 0.1667, 0.161], ["Ga", 0.3333, 0.5, 0.161], ["Ga", 0.5, 0.8333, 0.161], ["Ga", 0.5, 0.3333, 0.161], ["Ga", 0.6667, 0.6667, 0.161], ["Ga", 0.8333, 1.0, 0.161], ["Ga", 0.6667, 0.1667, 0.161], ["Ga", 0.8333, 0.5, 0.161], ["Ga", 0.0, 0.8333, 0.161], ["Ga", 1.0, 0.3333, 0.161], ["N", 0.0, 0.5, 0.1742], ["N", 0.1667, 0.8333, 0.1742], ["N", 0.0, 0.0, 0.1742], ["N", 0.1667, 0.3333, 0.1742], ["N", 0.3333, 0.6667, 0.1742], ["N", 0.3333, 0.1667, 0.1742], ["N", 0.5, 0.5, 0.1742], ["N", 0.6667, 0.8333, 0.1742], ["N", 0.5, 0.0, 0.1742], ["N", 0.6667, 0.3333, 0.1742], ["N", 0.8333, 0.6667, 0.1742], ["N", 0.8333, 0.1667, 0.1742], ["Ga", 0.0, 0.5, 0.2146], ["Ga", 0.1667, 0.8333, 0.2146], ["Ga", 0.0, 0.0, 0.2146], ["Ga", 0.1667, 0.3333, 0.2146], ["Ga", 0.3333, 0.6667, 0.2146], ["Ga", 0.3333, 0.1667, 0.2146], ["Ga", 0.5, 0.5, 0.2146], ["Ga", 0.6667, 0.8333, 0.2146], ["Ga", 0.5, 0.0, 0.2146], ["Ga", 0.6667, 0.3333, 0.2146], ["Ga", 0.8333, 0.6667, 0.2146], ["Ga", 0.8333, 0.1667, 0.2146], ["N", 0.1667, 0.6667, 0.2279], ["N", 0.3333, 1.0, 0.2279], ["N", 0.1667, 0.1667, 0.2279], ["N", 0.3333, 0.5, 0.2279], ["N", 0.5, 0.8333, 0.2279], ["N", 0.5, 0.3333, 0.2279], ["N", 0.6667, 0.6667, 0.2279], ["N", 0.8333, 1.0, 0.2279], ["N", 0.6667, 0.1667, 0.2279], ["N", 0.8333, 0.5, 0.2279], ["N", 0.0, 0.8333, 0.2279], ["N", 1.0, 0.3333, 0.2279], ["H", 0.3333, 1.0, 0.2489], ["H", 0.1667, 0.1667, 0.2489], ["H", 0.3333, 0.5, 0.2489], ["H", 0.5, 0.8333, 0.2489], ["H", 0.6667, 0.6667, 0.2489], ["H", 0.6667, 0.1667, 0.2489], ["H", 0.8333, 0.5, 0.2489], ["H", 0.0, 0.8333, 0.2489], ["H", 1.0, 0.3333, 0.2489], ["O", 0.0208, 0.317, 0.7444], ["N", 0.695, 0.8602, 0.9572], ["O", 0.6632, 0.8131, 0.7581], ["N", 0.1837, 0.8087, 0.6183], ["Si", 0.0753, 0.8821, 0.7852], ["O", 0.6343, 0.3507, 0.8595], ["Si", 0.024, 0.6621, 0.6272], ["Dy", 0.0142, 0.1746, 0.6407], ["O", 0.156, 0.0135, 0.8047], ["O", 0.3134, 0.6159, 0.9614], ["O", 0.4271, 0.0388, 0.737], ["O", 0.949, 0.3817, 0.6822], ["O", 0.4395, 0.9081, 0.9066], ["O", 0.9178, 0.8357, 0.6884], ["Si", 0.0129, 0.2119, 0.8526], ["O", 0.3894, 0.8679, 0.7955], ["Dy", 0.7921, 0.325, 0.6478], ["Si", 0.3492, 0.2322, 0.6578], ["N", 0.8146, 0.162, 0.6209], ["O", 0.688, 0.7665, 0.6549], ["O", 0.2604, 0.4381, 0.9189], ["O", 0.8888, 0.677, 0.6167], ["O", 0.8041, 0.596, 0.7347], ["Dy", 0.7876, 0.4645, 0.9349], ["Si", 0.3181, 0.4716, 0.9514], ["O", 0.6319, 0.9716, 0.8237], ["O", 0.6891, 0.7281, 0.8323], ["Si", 0.578, 0.3959, 0.8874], ["Dy", 0.4034, 0.9571, 0.6924], ["Si", 0.0799, 0.4715, 0.7607], ["O", 0.6907, 0.2626, 0.7293], ["O", 0.4981, 0.5274, 0.6167], ["O", 0.0345, 0.6891, 0.6596], ["Dy", 0.3295, 0.4929, 0.642], ["O", 0.2283, 0.2806, 0.6619], ["O", 0.6604, 0.3016, 0.9627], ["Dy", 0.2606, 0.1224, 0.7273], ["N", 0.954, 0.0465, 0.8658], ["O", 0.3355, 0.6733, 0.6153], ["Dy", 0.7492, 0.8874, 0.7986], ["Si", 0.5297, 0.0126, 0.8046], ["O", 0.6676, 0.1068, 0.8847], ["N", 0.6332, 0.1116, 0.7788], ["O", 0.961, 0.0671, 0.728], ["O", 0.3145, 0.4758, 0.8111], ["O", 0.5157, 0.1287, 0.8252], ["O", 0.4835, 0.9896, 0.963], ["O", 0.5771, 0.2994, 0.9125], ["Dy", 0.0102, 0.8523, 0.9458], ["O", 0.4385, 0.7892, 0.725], ["O", 0.914, 0.073, 0.9204], ["N", 0.8464, 0.0366, 0.6727], ["O", 0.3511, 0.1922, 0.6244], ["Si", 0.0145, 0.0504, 0.8974], ["O", 0.1797, 0.3408, 0.9656], ["Dy", 0.3395, 0.8094, 0.9419], ["O", 0.0925, 0.7435, 0.7904], ["Si", 0.0121, 0.1674, 0.7549], ["Si", 0.5956, 0.1156, 0.746], ["N", 0.4298, 0.4028, 0.8818], ["O", 0.6814, 0.385, 0.618], ["Si", 0.7938, 0.8687, 0.6789], ["Si", 0.8046, 0.2538, 0.8793], ["O", 0.8998, 0.8088, 0.7835], ["O", 0.1791, 0.8369, 0.9623], ["O", 0.8955, 0.0966, 0.7789], ["Dy", 0.6227, 0.4069, 0.7127], ["O", 0.987, 0.8911, 0.9033], ["Si", 0.8398, 0.0166, 0.9516], ["N", 0.0053, 0.453, 0.7917], ["O", 0.996, 0.51, 0.6175], ["N", 0.4762, 0.4981, 0.9585], ["N", 0.8586, 0.3443, 0.908], ["N", 0.8275, 0.1567, 0.961], ["O", 0.3898, 0.6936, 0.8476], ["O", 0.6571, 0.0204, 0.7287], ["O", 0.1667, 0.3666, 0.6155], ["O", 0.4901, 0.3825, 0.667], ["Dy", 0.2566, 0.7895, 0.7493], ["O", 0.7275, 0.3827, 0.8081], ["Dy", 0.8706, 0.8225, 0.736], ["Si", 0.585, 0.3011, 0.8266], ["O", 0.195, 0.8016, 0.7071], ["Dy", 0.4693, 0.5478, 0.8413], ["Dy", 0.2485, 0.2476, 0.8036], ["O", 0.1765, 0.1708, 0.9059], ["Dy", 0.6561, 0.9806, 0.6452], ["N", 0.8207, 0.6641, 0.9566], ["Dy", 0.2476, 0.6286, 0.8101], ["Dy", 0.9738, 0.5869, 0.6992], ["Dy", 0.8474, 0.2462, 0.8055], ["Dy", 0.5418, 0.8824, 0.8694], ["O", 0.4699, 0.3467, 0.8201], ["O", 0.6462, 0.7827, 0.8913], ["N", 0.0245, 0.0016, 0.6227], ["Dy", 0.6148, 0.1321, 0.9293], ["O", 0.2448, 0.5874, 0.764], ["O", 0.6472, 0.1286, 0.6726], ["Si", 0.6, 0.8494, 0.7309], ["N", 0.8964, 0.2706, 0.8518], ["O", 0.4749, 0.9542, 0.6145], ["O", 0.9798, 0.0114, 0.9657], ["Si", 0.2667, 0.3339, 0.8934], ["Dy", 0.8818, 0.5585, 0.7784], ["Dy", 0.0027, 0.3269, 0.9362], ["O", 0.709, 0.5588, 0.8965], ["O", 0.3926, 0.8215, 0.6587], ["Dy", 0.6764, 0.553, 0.643], ["O", 0.434, 0.3101, 0.7331], ["N", 0.3015, 0.0887, 0.6787], ["Dy", 0.6403, 0.6696, 0.9319], ["O", 0.1558, 0.3294, 0.8706], ["O", 0.9824, 0.4836, 0.9596], ["O", 0.0554, 0.2189, 0.8209], ["O", 0.7677, 0.4863, 0.6757], ["O", 0.1705, 0.207, 0.7615], ["Dy", 0.101, 0.9209, 0.656], ["Si", 0.3391, 0.8144, 0.6274], ["Dy", 0.8094, 0.7858, 0.8693], ["O", 0.1142, 0.915, 0.7518], ["O", 0.0257, 0.5598, 0.7421], ["O", 0.6916, 0.8154, 0.7079], ["Dy", 0.8453, 0.1853, 0.7046]]}, "definitions": "The barrier for holes is the channel's valence edge less the insulator's, and that for electrons is the insulator's conduction edge less the channel's. By our own rule, the glass's valence edge passes over one filled level for every 20 anions, which in oxides usually puts it 0.2 to 0.7 eV under the highest, and with nitrogen can put it further. Its conduction edge passes over up to as many empty levels that are spread over fewer than ten atoms.", "run_times": ["r²SCAN and HSE06 on the channel's crystal in our DFT code (4 atoms): 11 s on 16 vCPUs (Intel Xeon).", "melt, quench and vibrations of the glass with PET-MAD, 6 runs (107 atoms): 843 to 2,946 s each on 4 vCPUs (AMD EPYC, Intel Xeon).", "r²SCAN relaxation of the glass in our DFT code, 6 runs (107 atoms): 117 to 665 s each on 16 vCPUs (AMD EPYC, Intel Xeon).", "levels of the glass in our DFT code, once with HSE06 and twice with dielectric-dependent PBE0, 6 runs (107 atoms): 347 to 951 s each on 16 vCPUs (Intel Xeon).", "melt and quench of the insulator on the channel with PET-MAD, 10 runs (291 atoms): 682 to 3,640 s each on 16 vCPUs (AMD EPYC, Intel Xeon).", "r²SCAN relaxation of the stack in our DFT code, 10 runs (381 atoms): 353 to 1,238 s each on 16 vCPUs (AMD EPYC, Intel Xeon)."]}